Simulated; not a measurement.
{"formula": "HfRu5Ga4", "space_group": "P4/mmm", "property": "orbital make-up of the electronic states", "method": {"name": "r²SCAN, with Löwdin's projections of the states", "program": "our DFT code", "known_error": "In our tests on 61 crystals, our DFT code and VASP agreed within 0.05 eV on a centre and 1 point on a share nine times in ten, but another choice of orbitals often changes a share by 10 to 60% of itself, and typically moves a centre by 0.1 eV, or by 0.3 for an early metal's d and 0.7 for a metal's p."}, "notes": ["Our DFT code projects the states on free atoms' orbitals, made orthogonal by Löwdin's method, and our own script averages over energy, so counts and shares are approximate.", "A shell's centre is the mean energy of the middle 80% of its filled states, over all its element's atoms, and its marks are the means around their 10% and 90% points. Its count includes its share of the bonds, so a formally empty shell has one too.", "Energies are from the Fermi level, and states are counted down to −12 eV, or −17 for Hf 5d, Ga 4s and Ga 4p. A shell may have gaps between its marks, so its centre is a mean and needn't be a level. Weight in a distant band can pull a mark far out, and the centre too.", "Densities of states are of both spins, and are converged to about 5%, except beside narrow peaks and in dips. Those at the Fermi level are averaged over about 0.1 eV, so beside a steep edge they take in its tail.", "The rest of the states lies in shells that aren't named, such as most elements' outer s, or in no orbital, as between the atoms. Most metals' empty p shells aren't projected on, so their neighbours' counts and shares take in part of that weight.", "These states are calculated without spin–orbit coupling, which would split Hf 5d.", "The remaining notes are on the crystal's structure and ground state.", "The magnetic orders were compared without spin–orbit coupling, which is strong on Ru, and can change which is lowest."], "caution": "The crystal's structure or ground state is in some doubt; see the notes after the results.", "structure": {"cell": {"a": 3.08, "c": 14.961}, "sites": [["Hf", "1a", 0, 0, 0], ["Ru", "1d", 0.5, 0.5, 0.5], ["Ru", "2h", 0.5, 0.5, 0.1095], ["Ru", "2h", 0.5, 0.5, 0.3043], ["Ga", "2g", 0, 0, 0.2066], ["Ga", "2g", 0, 0, 0.4017]], "relaxed_in": "r²SCAN", "starting_structure": "a calculated one from the Alexandria database"}, "values": {"filled_shells": {"Hf 5d": {"electrons_per_atom": 2.8, "centre_eV": -2.77, "lower_mark_eV": -4.7, "upper_mark_eV": -1.0}, "Ru 4d": {"electrons_per_atom": 7.5, "centre_eV": -2.1, "lower_mark_eV": -4.7, "upper_mark_eV": -0.4}, "Ga 4s": {"electrons_per_atom": 1.0, "centre_eV": -7.36, "lower_mark_eV": -9.4, "upper_mark_eV": -4.3}, "Ga 4p": {"electrons_per_atom": 2.0, "centre_eV": -3.83, "lower_mark_eV": -7.7, "upper_mark_eV": -1.1}}, "states_at_the_fermi_level_per_eV_per_atom": 0.65, "mean_states_per_eV_per_atom_in_ranges_from_the_fermi_level": {"−1.5 to 0 eV": 1.12, "−0.3 to 0 eV": 0.91, "0 to 0.3 eV": 0.48, "0 to 1.5 eV": 0.27}, "shares_at_the_fermi_level_percent": {"Ru 4d": 83, "Ga 4p": 9, "Hf 5d": 3, "Ga 4s": 1, "the rest": 5}, "states_at_the_fermi_level_per_eV_per_atom_of_its_element": {"Hf 5d": 0.21, "Ru 4d": 1.07, "Ga 4s": 0.009, "Ga 4p": 0.14}}, "ground_state": {"method": "r²SCAN", "program": "our DFT code", "energy_above_hull_meV_per_atom": 55, "magnetic_order": "ferromagnetic", "kind_of_order_is_decided_in_this_method": false}, "notes_on_the_results": {"notes": ["Within 1.5 eV of the Fermi level the density of states, per eV and atom and averaged over about 0.1 eV, is highest (1.31) at −1.00 eV. Within 1.5 eV of the Fermi level it is lowest (0.17) at +1.15 eV.", "The remaining notes are on the crystal's structure and ground state.", "The magnetic order is undecided, since the lowest states are too close to rank with confidence. DFT often gives a metal weak moments that the real one lacks, so this one's may not be real."]}, "run_times": {"this_property": ["Our DFT code, r²SCAN single point with density of states (10 atoms, 432 k-points, 2,205-point k-mesh for the density of states, spin-polarised): 54 s on 16 vCPUs (Intel Xeon)."]}}